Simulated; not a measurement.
{"formula": "AgIn2AsTe2", "space_group": "I-4m2", "property": "electronic permittivity and Born charges", "method": {"name": "HSE06 perturbation theory, with the ions held, on the structure from r²SCAN+rVV10", "program": "dft", "known_error": "In our tests of HSE06 on 19 crystals without moments, the electronic permittivity was typically 2% from the measured one, and at worst 35% too low."}, "notes": ["The indices and the reflectance, at normal incidence, hold well below the gap and above the vibrations, and the polarisability is by Clausius and Mossotti's relation. A single permittivity is a mean over directions, and the single index and the reflectance follow from the mean electronic permittivity. The principal indices are listed lowest first, and the birefringence is their spread.", "Tensors have x along a and y in the plane of a and b, and a Born tensor is that of the atom at its site's listed position, with a row for each direction of the field.", "The structure's stability wasn't tested in HSE06.", "The remaining notes are on the crystal's structure and ground state.", "r²SCAN+rVV10 puts Cu's and Ag's filled d levels too high, so such a compound's gap is typically 0.6 to 1.1 eV too narrow, and can close.", "With spin–orbit coupling a gap in r²SCAN+rVV10 is usually too narrow, so it needn't be nearer the real one than the gap without."], "caution": "Some of these results are doubtful; see the notes after them.", "values": {"electronic_permittivity": 9.92, "refractive_index": 3.15, "principal_refractive_indices": [3.147, 3.152, 3.152], "birefringence": 0.004, "reflectance_below_the_gap": 0.268, "electronic_polarisability_Å3_per_formula_unit": 33.8, "electronic_permittivity_tensor": [[9.93, 0, 0], [0, 9.93, 0], [0, 0, 9.91]], "born_charges_e": [{"site": "Ag", "mean": 1.21, "tensor": [[1.11, 0, 0], [0, 1.11, 0], [0, 0, 1.4]]}, {"site": "In", "mean": 2.63, "tensor": [[2.68, 0, 0], [0, 2.9, 0], [0, 0, 2.31]]}, {"site": "As", "mean": -2.42, "tensor": [[-2.67, 0, 0], [0, -2.67, 0], [0, 0, -1.93]]}, {"site": "Te", "mean": -2.02, "tensor": [[-1.42, 0, 0], [0, -2.59, 0], [0, 0, -2.05]]}]}, "structure": {"cell": {"a": 4.424, "c": 19.355}, "sites": [["Ag", "2a", 0, 0, 0], ["In", "4e", 0, 0, 0.326], ["As", "2c", 0, 0.5, 0.25], ["Te", "4f", 0, 0.5, 0.585]], "relaxed_in": "r²SCAN+rVV10", "starting_structure": "a calculated one, made by putting other elements into a structure from the Materials Project or the Crystallography Open Database and relaxing it with the learned potential PET-OMat"}, "ground_state": {"method": "r²SCAN+rVV10", "program": "dft", "energy_above_hull_meV_per_atom": 12, "magnetic_order": "none"}, "notes_on_the_results": {"notes": ["Where the gap without exact exchange is narrow or closed, as it is here, HSE06's electronic permittivity can be far off.", "Spin–orbit coupling closes the gap in r²SCAN+rVV10, so these values, which leave it out, may be far off."]}, "run_times": {"this_property": ["HSE06 single point (6 atoms, 75 k-points): 18 s on 16 vCPUs (AMD EPYC).", "HSE06 DFPT permittivity and Born charges with their ground state (6 atoms, 75 k-points, 1,728-point non-uniform k-mesh for the field's response in a reduced basis, 3×3×3 k-mesh for the exact exchange in that response): 38 min on 32 vCPUs (Intel Xeon).", "Together these used 20 vCPU-hours."]}}